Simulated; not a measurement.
{"material": "amorphous Ta₈₈Zr₁₂ oxide", "nominal_atomic_percent": {"O": 70.93, "Ta": 25.58, "Zr": 3.49}, "how_its_cells_were_made": "The learned potential PET-MAD-S 1.6 cooled 6 melts of about 102 atoms (starting temperature 4200 to 4500 K) at 91 to 98 K/ps, with its pressure corrected to DFT's, to 45% of their starting temperature, and then to 300 K in a few ps. VASP, in r²SCAN+rVV10 without spin, then relaxed each glass's atoms and volume at 0 K. Springs kept the hot anions from pairing. So fast a quench leaves more disorder than a real glass has, and the composition may really crystallise or unmix.", "cells": 6, "density": {"method": "The volume that VASP's r²SCAN+rVV10 gave after the learned potential's quench.", "known_error": "It was 4% from the measured density (root mean square) in 45 oxide glasses and dense films.", "g_per_cm3": 7.35}, "thermal_conductivity": {"method": "Calculated by the harmonic theory of Allen and Feldman, in r²SCAN+rVV10 without spin, by our plane-wave PAW DFT code. That relaxed each cell's atoms again at its volume, to 0.003 eV/Å, and found its force constants by perturbation theory, at 500 eV and Γ. They were interpolated to 4×4×4 wavevectors, with the long-ranged forces of the Born charges. A mode's diffusivity sums its couplings to the others by the heat flux, and we gave that sum's delta function a Gaussian's standard deviation of 1 to 1.1 meV, which is four spacings of the lower half of the modes. The modes have Bose–Einstein statistics, and the structure is frozen at every temperature. Anharmonicity, the long free paths of sound waves, any electrons' heat and a film's interfaces are left out.", "known_error": "It usually reads low, and it failed its check on films. For about 55 bulk oxide glasses at room temperature, it gave a median 0.8 of the measured value, and 0.65 to 1.1 for eight in ten. About a quarter of those were measured as diffusivities, which we multiplied by our own heat capacities. For 19 oxide and nitride films the median was 0.8 too, but that range was 0.5 to 1.6, and it predicted the changes between one laboratory's films no better than assuming none. In–Zn and In–Ga–Zn oxides read 0.45 to 0.75, and no oxide of Hf or Zr could be checked. Other temperatures are nearly unchecked, and the cold values can be much lower still, as Si₃N₄'s was at 100 K.", "numerical_tests": "In tests on three to fourteen oxide cells each, other k-points, a higher cutoff or HSE06 moved the value at 300 K by under 2%. Twice the atoms moved Al₂O₃'s by 2%, and SiO₂'s by −1 ± 8%. VASP's force constants, with our own sum, agreed within 3% in two cells.", "cautions": ["Some of these results are doubtful; see the notes after them."], "at_300_k_w_per_m_k": 0.696, "its_standard_error_over_the_cells": 0.02, "by_cell_at_300_k_w_per_m_k": {"1": 0.681, "2": 0.701, "3": 0.697, "4": 0.738, "5": 0.61, "6": 0.747}, "thermal_diffusivity_at_300_k_mm2_per_s": 0.312, "by_temperature_w_per_m_k": {"100 K": 0.364, "150 K": 0.489, "200 K": 0.579, "250 K": 0.646, "300 K": 0.696, "400 K": 0.761, "500 K": 0.8, "600 K": 0.824}, "notes_on_the_results": {"cautions": ["In cells 1 and 2, some interpolated modes away from Γ are imaginary, and are left out.", "In cell 1, halving or doubling the Gaussian changes the value at 100 K by 10%."]}}, "minimum_thermal_conductivity": {"method": "Cahill and Pohl's formula, for comparison, with the speeds of sound from Voigt's averages of VASP's r²SCAN+rVV10 elastic constants. For those a learned potential proposed how the ions follow a strain.", "known_error": "For about 75 oxides and nitrides, the value at 300 K was a median 1.0 times the measured one, and 0.7 to 1.6 for eight in ten. Such cells' Young's moduli average about a fifth under the measured ones, so the speeds are probably a tenth low.", "longitudinal_and_transverse_speeds_km_per_s": [4.07, 2.25], "at_300_k_w_per_m_k": 0.77, "at_high_temperature_w_per_m_k": 0.83}, "thermodynamics": {"method": "Our harmonic sums over the same r²SCAN+rVV10 modes of our DFT code, at constant volume.", "known_error": "They weren't checked against measurements. They leave out anharmonicity, expansion, the glass transition and the configurational entropy.", "heat_capacity_j_per_g_k": {"100 K": 0.131, "150 K": 0.192, "200 K": 0.24, "250 K": 0.276, "300 K": 0.303, "400 K": 0.339, "500 K": 0.36, "600 K": 0.374}, "vibrational_entropy_at_300_k_j_per_k_and_mole_of_atoms": 20.3, "zero_point_energy_mev_per_atom": 71.4}, "vibrations": {"method": "Our sums over the same harmonic r²SCAN+rVV10 modes and Allen–Feldman diffusivities of our DFT code, with the cells pooled. A participation ratio is 1 where all atoms share a mode's energy equally.", "known_error": "They weren't checked against measurements. In four cells of various glasses, VASP's wavenumbers agreed within about 5 cm⁻¹ (root mean square). So small a cell describes the lowest band poorly, and overstates a localised mode's participation ratio.", "columns": ["per cent of the modes", "their mean diffusivity in mm²/s", "per cent of the conductivity at 300 K", "their mean participation ratio at Γ", "per cent of the infrared intensity at Γ, by the Born charges of every cell"], "by_wavenumber_per_cm": {"0 to 100": [11.1, 0.508, 24.1, 0.25, 0.7], "100 to 200": [17.6, 0.342, 25.0, 0.35, 4.8], "200 to 300": [16.3, 0.288, 18.0, 0.38, 13.0], "300 to 400": [13.6, 0.264, 12.4, 0.35, 14.4], "400 to 500": [12.5, 0.215, 8.1, 0.27, 12.5], "500 to 600": [7.6, 0.196, 3.7, 0.18, 16.0], "600 to 700": [8.4, 0.249, 4.3, 0.2, 23.6], "700 to 800": [4.3, 0.217, 1.5, 0.18, 8.6], "800 to 900": [4.1, 0.37, 1.9, 0.23, 3.9], "900 to 1000": [4.1, 0.207, 0.9, 0.14, 2.5], "1000 to 1100": [0.5, 0.027, 0.0, 0.05, 0.1]}}, "dielectric_response": {"method": "Perturbation theory in r²SCAN+rVV10 by our DFT code, on a shifted 2×2×2 mesh, with the ions' part from the harmonic modes at Γ. One soft mode can dominate that part in a cell, so these are medians over every cell.", "known_error": "These weren't themselves checked against measurements. In 356 oxide cells both constants were a median 2% above those of a method in VASP, whose static constant erred by about 25% against measured oxides. That one was 1.6 to 1.8 times too high for five of nine films with much La or Zr, and only 0.4 to 0.6 of the four highest measured constants, those of Nb₂O₅, SrTa₂O₆, LaLuO₃ and a bismuth borate.", "electronic_dielectric_constant": 4.3, "static_dielectric_constant": 20.1, "mean_born_charges_e": {"O": -2.53, "Ta": 6.25, "Zr": 5.6}}, "run_times": ["r²SCAN+rVV10 relaxation, perturbation theory with a field and Allen–Feldman sums in our DFT code, 6 runs (100 to 103 atoms): 537 to 751 s each on 16 vCPUs (AMD EPYC)."]}